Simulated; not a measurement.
{"formula": "NaCuHfS3", "space_group": "Cmcm", "property": "refractive index and optical absorption", "method": {"name": "r²SCAN by independent particles, moved to HSE06's gap, without excitons, local fields, phonons or spin–orbit coupling", "program": "dft", "known_error": "In our tests on 54 crystals with direct gaps over 1.2 eV, it missed the refractive index measured below the gap by 3% on average, while Abbe numbers were about a quarter too high, and absorption near the edge was often only half the measured."}, "notes": ["The onsets share the error of HSE06's gap. In our tests on nine compounds of Cu with an early transition metal, HSE06 was usually too wide, by 0.3 eV on average, and in two such oxides of Ag it was within 0.25.", "Coordinates of k are in the reciprocal axes of the conventional cell.", "The remaining notes are on the crystal's structure and ground state.", "r²SCAN puts Cu's and Ag's filled d levels too high, so such a compound's gap is typically 0.6 to 1.1 eV too narrow, and can close."], "caution": "Some of these results are doubtful; see the notes after them.", "structure": {"cell": {"a": 3.677, "b": 12.966, "c": 9.718}, "sites": [["Na", "4c", 0, 0.2509, 0.25], ["Cu", "4c", 0, 0.5324, 0.25], ["Hf", "4a", 0, 0, 0], ["S", "4c", 0, 0.9243, 0.25], ["S", "8f", 0, 0.3696, 0.5571]], "relaxed_in": "r²SCAN", "starting_structure": "a calculated one from the Open Quantum Materials Database"}, "values": {"refractive_index_at_long_wavelengths": 2.65, "electronic_permittivity": 7.03, "refractive_index_at_589_nm": 2.92, "refractive_index_at_589_nm_by_polarisation": {"along a": 2.96, "along b": 2.73, "along c": 3.07}, "birefringence_at_long_wavelengths": 0.332, "birefringence_at_589_nm": 0.342, "abbe_number": null, "onset_of_direct_absorption_at_1_per_μm_eV": 1.65, "onset_above_band_gap_eV": 0.08, "onset_of_direct_absorption_at_10_per_μm_eV": 2.94, "direct_absorption_at_589_nm_per_μm": 2.1, "efficiency_of_an_ideal_solar_cell_0.5_μm_thick_by_direct_absorption_percent": 26.4}, "ground_state": {"method": "r²SCAN", "program": "dft", "energy_above_hull_meV_per_atom": 7, "magnetic_order": "none"}, "notes_on_the_results": {"notes": ["Every transition is moved up by 0.65 eV, which makes the least direct gap 1.61 eV, as in HSE06. The band gap in HSE06 is 1.58 eV, and without phonons nothing is absorbed between the two.", "The transition across r²SCAN's least direct gap, at the zone-boundary point k = (0, 1, 0), is weak: its Kane energy 2|p|²/m is 0.28 eV, as a mean over polarisations (0.83 along a, 0.00 along b and 0.00 along c). The first transition at that point whose mean Kane energy is 1 eV or more lies 1.38 eV higher.", "Some polarisation reaches 1 per μm at 1.62 eV, and at 2.62 eV all of them do, a spread of 1.00 eV. By axis, it is first reached at 1.62 eV along a, 2.14 eV along b and 2.62 eV along c.", "Up to 9 eV, the mean ε₂, smoothed by 0.1 eV, has peaks of 12 at 3.8 eV and 7.5 at 6.9 eV.", "Light of 589 nm lies above the direct gap, so the index there is the real part of a complex one, which we haven't tested and which can change fast with the wavelength. The mean index rises by 0.1793 from 656 to 486 nm, for an Abbe number of 10.7, which doesn't count, since the crystal absorbs at or near those wavelengths.", "Sunlight (AM1.5G) offers 26.4 mA/cm² above the band gap of 1.58 eV, of which a film 500 nm thick on a mirror, with no reflection at its front, absorbs 22.5. With only the radiative loss of a perfect absorber with that gap, a film's efficiency would be 26.4%.", "The remaining notes are on the crystal's structure and ground state.", "The crystal lies 7 meV per atom above another structure of this formula, one built by analogy with a form of NaCuHfSe₃, in space group Pnma."]}, "run_times": {"this_property": ["HSE06 single point with band energies (12 atoms, 96 k-points, bands at 1 k-point): 20 s on 16 vCPUs (AMD EPYC).", "r²SCAN single point with independent-particle optics (12 atoms, 144 k-points, 128 bands, k·p interpolation between the k-points): 81 s on 4 vCPUs (Intel Xeon).", "r²SCAN single point with independent-particle optics (12 atoms, 144 k-points, 1 k-point for the optics, 28 empty bands): 51 s on 4 vCPUs (Intel Xeon).", "Together these used 14 vCPU-minutes."]}}